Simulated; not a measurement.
{"formula": "LaRhS", "space_group": "P-6m2", "property": "electric field gradients and quadrupole couplings", "method": {"name": "r²SCAN", "program": "dft", "known_error": "In our tests on 74 crystals, 83 quadrupole couplings of various elements lay typically 10% from the measured ones, and within 25% four times in five, though small ones can be far off."}, "notes": ["The gradients are for atoms at rest. Vzz is the tensor's principal value of largest size. A coupling is the size of eQVzz/h, for the isotope's tabulated quadrupole moment Q (Stone, IAEA, INDC(NDS)-0833, 2021)."], "caution": "Some of these results are doubtful; see the notes after them.", "structure": {"cell": {"a": 4.228, "c": 3.849}, "sites": [["La", "1a", 0, 0, 0], ["Rh", "1d", "1/3", "2/3", 0.5], ["S", "1f", "2/3", "1/3", 0.5]], "relaxed_in": "r²SCAN", "starting_structure": "a calculated one from the Alexandria database"}, "values": {"sites": {"La": {"Vzz_1e21_V_per_m2": 0.75, "asymmetry": 0.0, "Vzz_axis": "along c", "isotope": "139La", "quadrupole_coupling_size_MHz": 3.74, "highest_NQR_line_MHz": 0.802}, "Rh": {"Vzz_1e21_V_per_m2": 20.0, "asymmetry": 0.0}, "S": {"Vzz_1e21_V_per_m2": -8.05, "asymmetry": 0.0, "isotope": "33S", "quadrupole_coupling_size_MHz": 13.5, "highest_NQR_line_MHz": 6.75}}}, "ground_state": {"method": "r²SCAN", "program": "dft", "energy_above_hull_meV_per_atom": 112, "magnetic_order": "none"}, "notes_on_the_results": {"notes": ["At Rh and S, a coarser mesh of k-points may change the gradient by up to a quarter, or by 0.04 × 10²¹ V/m² where it is small.", "The remaining notes are on the crystal's structure and ground state.", "The crystal's relaxation began in space group P3m1 with 3 atoms in the primitive cell, and ended within 0.03 Å of the higher symmetry of space group P-6m2."]}, "run_times": {"this_property": ["r²SCAN single point with electric field gradients (3 atoms, 21,141 k-points): 36 s on 16 vCPUs (Intel Xeon).", "r²SCAN single point with electric field gradients (3 atoms, 7,623 k-points): 45 s on 4 vCPUs (Intel Xeon).", "Together these used 13 vCPU-minutes."]}}